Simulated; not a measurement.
{"series": "Ru(acac)2(CO)* → Ru(acac)2* + CO* (acac is acetylacetonate, C5H7O2), on the clean faces of conductors", "what_changes": "the face", "about": "These values are gathered from the members' own records, and the series may have further members that aren't given here. A pair of members is compared in the methods that have both. The methods disagree on it if two put it in opposite orders, each by more than any stated margin, and it's otherwise too close to tell if one is within that margin. Signs are counted likewise. A percentage is null where the mean size is within the margin. Agreement between methods doesn't show that they're right.", "quantities": [{"quantity": "the reaction's energy, in eV", "methods_and_checks": ["Plane-wave PAW DFT. rev-vdW-DF2 made the structures and vibrations, from starts that learned potentials proposed, and r²SCAN+rVV10, optB88-vdW and RPBE are single points on those structures. optB88-vdW is close kin to rev-vdW-DF2, so their agreement shows little, and RPBE has no dispersion, so it binds large fragments too weakly. A star marks what is adsorbed. Each fragment is alone in its cell on a clean face, where a film that grows is crowded and rough. Energies are electronic, with no zero-point energy unless they say so. Against 9 binding energies of H, O and small molecules on Ru, Rh and Ir, derived from measurements, the mean absolute error was 0.33 eV (29% of the mean size) in rev-vdW-DF2, 0.49 (43%) in r²SCAN+rVV10, 0.33 (29%) in optB88-vdW and 0.29 (25%) in RPBE. In rev-vdW-DF2, all of them were too strong. RPBE's error is mostly that of NH₃ and two alkanes, which it binds too weakly or not at all. In rev-vdW-DF2, 7 differences between them of over 0.2 eV (0.61 on average) were 25% off, and 100% had the right sign. So rev-vdW-DF2 missed our pass mark (0.2 eV and 25%, with differences under 50% off and 85% right in sign). Trends between faces are barely tested. No measured case had a halogen, a precursor or a large ligand, or was on Mo or a compound. In all 26 whole reactions that were checked against tabulated enthalpies (of metal halides, carbonyls and RuO₄), all four methods put the way from the gaseous precursor to the film too far uphill, by a mean 1.6 to 1.9 eV a molecule (47% to 57% of the mean size). Their spread doesn't show this error, and how it's shared among the steps is unknown."], "members": [{"member": "CsCl-type RuSi(110)", "rev-vdW-DF2": -0.23, "r²SCAN+rVV10": -0.25, "optB88-vdW": -0.16, "RPBE": 0.09}, {"member": "Ru(0001)", "rev-vdW-DF2": -0.23, "r²SCAN+rVV10": -0.13, "optB88-vdW": -0.18, "RPBE": -0.05}, {"member": "Ru(10-11)", "rev-vdW-DF2": -0.04, "r²SCAN+rVV10": 0.02, "optB88-vdW": 0.08, "RPBE": 0.0}, {"member": "Ru(10-15)", "rev-vdW-DF2": -0.66, "r²SCAN+rVV10": -0.79, "optB88-vdW": -0.49, "RPBE": -0.42}, {"member": "RuAl(100)", "rev-vdW-DF2": 0.85, "r²SCAN+rVV10": 0.99, "optB88-vdW": 0.85, "RPBE": 0.92}, {"member": "RuAl(110)", "rev-vdW-DF2": -0.38, "r²SCAN+rVV10": -0.38, "optB88-vdW": -0.31, "RPBE": -0.34}], "agreement": {"margin": 0.05, "all methods but RPBE": {"on_each_member's_sign": {"agree": 5, "disagree": 0, "too_close_to_tell": 1}, "on_each_pair's_order": {"agree": 14, "disagree": 0, "too_close_to_tell": 1}}, "all methods": {"on_each_member's_sign": {"agree": 3, "disagree": 1, "too_close_to_tell": 2}, "on_each_pair's_order": {"agree": 12, "disagree": 2, "too_close_to_tell": 1}}, "r²SCAN+rVV10 against rev-vdW-DF2": {"on_each_member's_sign": {"agree": 5, "disagree": 0, "too_close_to_tell": 1}, "on_each_pair's_order": {"agree": 14, "disagree": 0, "too_close_to_tell": 1}, "mean_difference": 0.025, "mean_absolute_difference_as_percent_of_the_mean_size": 18.8, "mean_absolute_difference_in_changes_between_members_as_percent_of_their_mean_size": 20.7}, "optB88-vdW against rev-vdW-DF2": {"on_each_member's_sign": {"agree": 5, "disagree": 0, "too_close_to_tell": 1}, "on_each_pair's_order": {"agree": 14, "disagree": 0, "too_close_to_tell": 1}, "mean_difference": 0.08, "mean_absolute_difference_as_percent_of_the_mean_size": 20.1, "mean_absolute_difference_in_changes_between_members_as_percent_of_their_mean_size": 12.4}, "RPBE against rev-vdW-DF2": {"on_each_member's_sign": {"agree": 3, "disagree": 1, "too_close_to_tell": 2}, "on_each_pair's_order": {"agree": 12, "disagree": 1, "too_close_to_tell": 2}, "mean_difference": 0.148, "mean_absolute_difference_as_percent_of_the_mean_size": 37.2, "mean_absolute_difference_in_changes_between_members_as_percent_of_their_mean_size": 24.6}}}, {"quantity": "the barrier, as the rise from the reactants to the highest of them, the top and the products, in eV", "methods_and_checks": ["Plane-wave PAW DFT. rev-vdW-DF2 made the structures and vibrations, from starts that learned potentials proposed, and r²SCAN+rVV10, optB88-vdW and RPBE are single points on those structures. optB88-vdW is close kin to rev-vdW-DF2, so their agreement shows little, and RPBE has no dispersion, so it binds large fragments too weakly. A star marks what is adsorbed. Each fragment is alone in its cell on a clean face, where a film that grows is crowded and rough. Energies are electronic, with no zero-point energy unless they say so. Against 15 barriers of small molecules on Ru, Rh, Ir and NiAl, derived from measurements (three are those of functionals that match molecular beams, one of them RPBE), the mean absolute error was 0.41 eV (46% of the mean size) in rev-vdW-DF2, 0.50 (55%) in r²SCAN+rVV10, 0.35 (39%) in optB88-vdW and 0.16 (18%) in RPBE. On average rev-vdW-DF2 put the 7 from the gas 0.56 eV (77%) too low, the 5 splittings on the surface 0.29 eV (31%) too low and the 3 recombinations 0.28 eV (22%) too high. In rev-vdW-DF2, 29 differences between them of over 0.2 eV (0.87 on average) were 58% off, and 86% had the right sign. So rev-vdW-DF2 missed our pass mark (0.2 eV and 25%, with differences under 50% off and 85% right in sign). RPBE met it. Trends between faces are barely tested. No measured case had a halogen, a precursor or a large ligand, or was on Mo or a silicide. In all 26 whole reactions that were checked against tabulated enthalpies (of metal halides, carbonyls and RuO₄), all four methods put the way from the gaseous precursor to the film too far uphill, by a mean 1.6 to 1.9 eV a molecule (47% to 57% of the mean size). Their spread doesn't show this error, and how it's shared among the steps is unknown."], "members": [{"member": "CsCl-type RuSi(110)", "r²SCAN+rVV10": 1.22, "optB88-vdW": 1.06, "RPBE": 1.22}, {"member": "Ru(0001)", "rev-vdW-DF2": 0.42, "r²SCAN+rVV10": 0.61, "optB88-vdW": 0.37, "RPBE": 0.17}, {"member": "Ru(10-11)", "note": "In DFT a rough band between a minimum of the reactants and one of the products showed no saddle above both, so the top is the highest minimum on it. ", "rev-vdW-DF2": 0.22, "r²SCAN+rVV10": 0.35, "optB88-vdW": 0.1, "RPBE": 0.0}, {"member": "Ru(10-15)", "rev-vdW-DF2": 0.01, "r²SCAN+rVV10": 0.01, "optB88-vdW": 0.01, "RPBE": 0.02}, {"member": "RuAl(100)", "note": "On a rigid slab the saddle has no imaginary mode, so its lowest one is left out of the rates.", "rev-vdW-DF2": 1.48, "r²SCAN+rVV10": 1.6, "optB88-vdW": 1.55, "RPBE": 1.86}, {"member": "RuAl(110)", "r²SCAN+rVV10": 0.82, "optB88-vdW": 0.82, "RPBE": 0.63}]}]}